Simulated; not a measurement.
{"molecule": "GeCl3(dmp)", "what": "The cross section and rate for the ionisation of trichloro(3-dimethylaminopropyl)germane by electrons, with its polarisability, in the gas", "formula": "C5H12Cl3GeN", "ligands": {"dmp": "3-dimethylaminopropyl"}, "about": "Each species is calculated as one molecule in vacuum, in its lowest form found. Molecules are chosen to fill series, and some have never been made.", "series": ["The ions of MCl3(dmp), in the gas", "The ions of GeCl3X, in the gas"], "method": {"structure": "The lowest form found of the neutral, a singlet, from starts that the learned potential OrbMol-v2 proposed. It was relaxed in ωB97X-D3(BJ), in PySCF.", "cross_section": "The binary-encounter-Bethe (BEB) model of Kim and Rudd (Phys. Rev. A 50, 3954), a formula with no fitted constant, on the binding and kinetic energies of Hartree–Fock orbitals from PySCF 2.15.1. Those are in def2-TZVP. The level with the largest share (98%) of the orbital that ωB97X-D3(BJ)'s ion lacks is moved to ωB97M-V's vertical ionisation energy, as is any that lies above that, and the others keep Hartree–Fock's energies, which are often too deep. The rates depend strongly on those levels, so they're rougher than the peak. It's the total over all the ions that a collision gives, but leaves out excitation followed by autoionisation. Orbitals of like energies are listed together. Atoms beyond Ne have that basis uncontracted, and SBKJC core potentials, after Huo and Kim (Chem. Phys. Lett. 319, 576). Ionisation from those cores is left out.", "on_G₀W₀'s_levels": "The same sum, on ωB97X-D3(BJ)'s orbitals in that basis, with their binding energies from PySCF's G₀W₀ (density-fitted, by analytic continuation), and with no level moved. Each estimates a band of the photoelectron spectrum, without spin–orbit coupling, though beyond about 20 eV a real band often breaks up into satellites. Levels that DFT puts deeper than 40 eV only keep DFT's energies, and are marked so. A level's make-up is Löwdin's, in the free atoms' orbitals.", "dipole_and_polarisability": "ωB97M-V without its VV10 term, in PySCF, with all electrons in x2c-TZVPPall and diffuse functions. The polarisability is the electronic part alone, from the dipole in small static fields."}, "checks_against_measurements": ["On 13 measured peak cross sections of main-group molecules (etchants, CO2 and halides of Si, Ga, Ge and Sn), BEB on Hartree–Fock's levels is off by a mean of 1.54 Å² (20.6%), and it misses the limits that were set beforehand (20% in values, 50% in their differences, and 85% of those with the right sign). Its mean signed error is -9.8%, and its largest is 3.71 Å². Its differences between related molecules are 38% off, and 10 of the 11 that are clearly not zero have the right sign. On those 13, BEB on G₀W₀'s levels is off by 22.7%, and misses the limits too. On 7 more (alcohols, oxides of nitrogen and C2H2), which are too few to judge, the two are off by 12.5% and 20.6%, or 16.1% and 19.5% with a rough value for SiMe4.", "The rates, and the cross sections away from the peak, aren't checked.", "On 240 measured photoelectron bands up to 20 eV, of 50 small closed-shell molecules with no metal (matched in order), G₀W₀ is off by a mean of 0.24 eV (1.6%) and at most 1.0 eV, which passes the limit of 3% that was set beforehand. On 58 measured first bands of closed shells, many with heavy atoms, G₀W₀ is off by a mean of 0.15 eV (1.3%) and at most 0.5 eV, which passes the limit of 3% that was set beforehand. Radicals' aren't checked.", "On 16 measured polarisabilities (of hydrides, halides, three metallocenes and OsO4), ωB97M-V is off by a mean of 0.31 Å³ (3.6%), which passes the limit of 6% that was set beforehand, as do its trends. It had no case like this one, so this counts as unchecked."], "vertical_ionisation_energy_eV": {"ωB97M-V": 8.95, "PBE0-D3(BJ)": 8.74, "r²SCAN-D4": 8.58, "B2GP-PLYP-D3(BJ)": 8.93}, "Hartree–Fock_orbitals_[binding_eV,kinetic_eV,electrons]": [[10.4, 42.6, 2, "moved to the ionisation energy"], [11.7, 26.2, 4], [11.9, 25.0, 2], [12.4, 24.3, 2], [12.8, 23.6, 4], [13.4, 34.2, 2], [13.5, 30.4, 2], [13.9, 25.7, 2], [14.2, 29.8, 4], [14.5, 26.6, 4], [15.1, 25.7, 2], [15.4, 29.3, 2], [16.2, 27.1, 2], [16.8, 26.7, 2], [17.2, 31.2, 2], [18.3, 26.5, 4], [19.0, 20.0, 2], [21.7, 35.5, 2], [23.6, 35.5, 2], [26.1, 36.5, 4], [29.1, 15.2, 4], [29.3, 34.0, 2], [30.4, 13.5, 2], [34.0, 45.5, 2], [306.3, 435.9, 10], [423.8, 601.9, 2]], "BEB_cross_section_Å²": {"10 eV": 0.151, "12 eV": 0.501, "15 eV": 2.82, "20 eV": 8.79, "30 eV": 17.6, "50 eV": 25.1, "70 eV": 26.7, "100 eV": 25.9, "200 eV": 20.4, "500 eV": 11.8, "1000 eV": 7.15}, "its_peak": {"eV": 74, "Å²": 26.7}, "BEB_rate_coefficient_for_Maxwellian_electrons_m³_per_s": {"kT = 2 eV": {"value": 4.7e-16, "with_the_methods'_highest_and_lowest_ionisation_energies": [4.7e-16, 5.2e-16]}, "kT = 3 eV": {"value": 4.2e-15, "with_the_methods'_highest_and_lowest_ionisation_energies": [4.2e-15, 4.5e-15]}, "kT = 5 eV": {"value": 3.1e-14, "with_the_methods'_highest_and_lowest_ionisation_energies": [3.1e-14, 3.2e-14]}, "kT = 10 eV": {"value": 1.7e-13, "with_the_methods'_highest_and_lowest_ionisation_energies": [1.7e-13, 1.8e-13]}}, "on_G₀W₀'s_levels": {"G₀W₀_levels_[binding_eV,kinetic_eV,electrons,make-up]": [[9.3, 43.9, 2, "61% N 2p"], [11.0, 26.1, 6, "84% Cl 3p"], [11.6, 24.5, 2, "97% Cl 3p"], [11.9, 23.7, 4, "94% Cl 3p"], [12.6, 33.0, 4, "49% C 2p, 27% H 1s"], [13.0, 27.2, 2, "38% Cl 3p, 34% C 2p"], [13.4, 31.1, 4, "44% C 2p, 26% H 1s"], [13.6, 26.1, 4, "44% Cl 3p, 28% C 2p"], [14.2, 25.4, 2, "44% C 2p, 26% H 1s"], [14.3, 29.8, 2, "49% C 2p, 20% H 1s"], [15.0, 27.6, 2, "61% C 2p, 27% H 1s"], [15.5, 27.2, 2, "56% C 2p, 28% H 1s"], [15.9, 32.1, 2, "53% C 2p, 20% H 1s"], [16.8, 28.6, 2, "49% C 2p"], [16.9, 25.6, 2, "58% C 2p, 21% H 1s"], [17.4, 20.0, 2, "30% Cl 3p, 22% C 2p"], [19.5, 36.4, 2, "32% H 1s, 31% C 2p"], [21.0, 35.9, 2, "31% C 2s, 28% H 1s"], [23.0, 37.4, 4, "46% C 2s, 26% H 1s"], [24.4, 15.5, 4, "84% Cl 3s"], [25.3, 34.7, 2, "53% C 2s"], [25.7, 13.3, 2, "69% Cl 3s"], [29.0, 46.1, 2, "40% N 2s, 28% C 2s"], [280.4, 435.5, 10, "99% C 1s", "DFT's"], [392.7, 601.4, 2, "100% N 1s", "DFT's"]], "BEB_cross_section_Å²": {"10 eV": 0.0924, "12 eV": 0.761, "15 eV": 4.14, "20 eV": 11.2, "30 eV": 21.1, "50 eV": 29.0, "70 eV": 30.3, "100 eV": 29.1, "200 eV": 22.6, "500 eV": 13.0, "1000 eV": 7.83}, "its_peak": {"eV": 70, "Å²": 30.3}, "BEB_rate_coefficient_for_Maxwellian_electrons_m³_per_s": {"kT = 2 eV": 6.2e-16, "kT = 3 eV": 5.6e-15, "kT = 5 eV": 3.9e-14, "kT = 10 eV": 2.1e-13}, "agreement": "Its first level, at 9.28 eV, is 4% above ωB97M-V's vertical ionisation energy. Its peak is 13% above that on Hartree–Fock's levels, and its rate at kT = 3 eV is 32% above theirs."}, "in_ωB97M-V": {"dipole_moment_D": 4.95, "mean_polarisability_Å³": 21.0}, "atoms_in_ωB97X-D3(BJ)_Å": "Ge 0.000 0.000 0.000; Cl -0.036 -2.109 -0.321; Cl -1.977 0.807 -0.014; Cl 0.750 0.726 -1.899; C 1.296 0.728 1.245; C 1.401 0.096 2.628; C 0.054 0.048 3.340; N -0.888 -0.806 2.617; C -0.632 -2.221 2.876; C -2.270 -0.491 2.971; H 2.247 0.666 0.694; H 1.038 1.798 1.310; H 1.826 -0.917 2.547; H 2.112 0.678 3.238; H -0.367 1.066 3.372; H 0.176 -0.286 4.391; H -1.315 -2.835 2.273; H 0.392 -2.493 2.592; H -0.781 -2.469 3.948; H -2.480 -0.712 4.037; H -2.954 -1.086 2.348; H -2.477 0.570 2.782", "run_times": ["ωB97X-D3(BJ) relaxations of a neutral species, with its vibrations, and its single points in four functionals and with spin–orbit coupling, and its ions at that structure, its Hartree–Fock orbitals and its dipole in small fields, in PySCF (22 atoms): 1,243 s on 16 vCPUs (AMD EPYC).", "ωB97X-D3(BJ) single points of a neutral and its cation, with the neutral's Hartree–Fock orbitals and G0W0 levels, in PySCF (22 atoms): 265 s on 16 vCPUs (AMD EPYC)."]}